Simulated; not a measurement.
{"formula": "Sc3MoC4", "space_group": "Immm", "property": "magnetic ground state among collinear orders", "method": {"name": "r²SCAN", "program": "dft", "known_error": "On metals with no moment on V to Ni or in an f shell in our tests, it told rightly whether a magnet has a net moment or is an antiferromagnet in 4 of 7, gave moments to 7 of 18 that have no magnetic order, and made weak magnets' moments several times too large. Its competing phases and elements may have used any of our builds. Put on one zero, their energies agreed within 0.13 meV per atom in nine of ten, but about one magnetic run in fifty ended in another state."}, "notes": ["The moments are spins alone, and a site's is that within a sphere whose radius is about 0.4 of its atom's shortest bond.", "A label such as Sc2 counts that element's sites, in the structure's order.", "r²SCAN can give a metal moments that are too large, or that the real one lacks, and can choose the wrong order."], "caution": "Some of these results are doubtful; see the notes after them.", "values": {"magnetic_order": "antiferromagnetic", "kind_of_order_is_decided_in_this_method": true, "net_moment_μB_per_formula_unit": 0.0, "site_moments_μB": {"Sc2": [0.03, -0.03], "Mo": [0.36, -0.36]}, "list_of_orders": [{"order": "the ground state's order (spins opposed in none of the Mo–Mo pairs at 3.40 Å, all at 4.55 Å and 2/5 at 6.80 Å)", "energy_meV_per_magnetic_atom": -23}, {"order": "spins opposed in all of the Mo–Mo pairs at 3.40 Å, all at 4.55 Å and 2/5 at 6.80 Å", "energy_meV_per_magnetic_atom": -8.7}, {"order": "parallel spins", "energy_meV_per_magnetic_atom": 0}, {"order": "spins opposed in none of the Mo–Mo pairs at 3.40 Å, none at 4.55 Å and 4/5 at 6.80 Å (0.2 μB on Mo)", "energy_meV_per_magnetic_atom": 2.1}]}, "structure": {"cell": {"a": 3.397, "b": 4.547, "c": 12.366}, "sites": [["Sc", "2a", 0, 0, 0], ["Sc", "4j", 0.5, 0, 0.3083], ["Mo", "2c", 0.5, 0.5, 0], ["C", "8l", 0, 0.3407, 0.3724]], "relaxed_in": "r²SCAN", "starting_structure": "a calculated one from the Alexandria database"}, "ground_state": {"method": "r²SCAN", "program": "dft", "energy_above_hull_meV_per_atom": 80}, "notes_on_the_results": {"notes": ["By their coarse meshes of k-points, the list's energies can be several meV off.", "Spins are parallel out to 3.40 Å, and opposed in all of the Mo–Mo pairs at 4.55 Å and in all at 5.68 Å. The spins form alternating (011) layers, 4.3 Å apart.", "This is the lowest state found from six collinear starts. The list's distances and energies, per Mo, are from rougher runs with fewer k-points, on the structure relaxed from parallel spins. With the two compared states relaxed and with the full k-points, this state lies 24 meV per Mo below parallel spins. The list leaves out the state without moments, which lies at +8.3."]}}